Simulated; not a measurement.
{"formula": "CrB", "space_group": "Cmcm", "property": "relaxed structure and ground state", "method": {"name": "vdW-DF2", "program": "VASP 6.6.1", "in_general": "The crystal is relaxed with density functional theory in VASP, a plane-wave PAW code, using vdW-DF2, a nonlocal van der Waals functional, with spin. DFT starts from a learned potential's guess (PET-MAD or PET-OMat) where that lies near the starting structure, and from the starting structure too where the guess goes far. A few collinear magnetic orders are tried wherever a moment survives, and the relaxation keeps the starting symmetry unless such an order lowers it. All this is at 0 K, for perfectly ordered crystals, without zero-point energy, spin–orbit coupling or a Hubbard U. VASP gives the energies, forces and stresses, and our own optimiser moves the atoms and the cell, with the stress corrected for the finite cutoff."}, "structure": {"cell": {"a": 2.978, "b": 7.945, "c": 2.94}, "sites": [["Cr", "4c", 0, 0.1457, 0.25], ["B", "4c", 0, 0.4373, 0.25]], "relaxed_in": "vdW-DF2", "starting_structure": "a measured one from the Crystallography Open Database", "before_relaxation": {"space_group": "Cmcm", "cell": {"a": 2.969, "b": 7.858, "c": 2.932}, "sites": [["Cr", "4c", 0, 0.1445, 0.25], ["B", "4c", 0, 0.435, 0.25]]}}, "values": {"volume_Å3_per_atom": 8.69, "density_g_per_cm3": 6.0, "formation_energy_eV_per_atom": -0.344, "band_gap_eV": 0.0, "magnetic_order": "none"}, "measured": ["Measured at an unlisted temperature: a = 2.969 Å, b = 7.858 Å and c = 2.932 Å (Wyckoff, Crystal Structures, volume 1, 1963; COD 9008948). The relaxed volume is 1.7% larger. In the measured cell, the relaxed fractional coordinates put every atom within 0.02 Å of its measured place."], "notes_on_the_results": {"notes": ["Relaxed CrB: space group Cmcm, 4 atoms in the primitive cell, 8.69 Å³ per atom, 6.00 g/cm³", "Neighbours: Cr has 7 B (4 at 2.19, 2 at 2.23 and 1 at 2.32 Å) and 10 Cr at 2.67 to 2.98 Å. B has 2 B at 1.78 Å (112° apart) and 7 Cr (4 at 2.19, 2 at 2.23 and 1 at 2.32 Å).", "Formation energy: −0.344 eV per atom, from antiferromagnetic bcc Cr (space group Im-3m) and α-rhombohedral B (space group R-3m).", "Magnetism: no moments. No lower state came from starting with parallel or opposed spins. The first, coarse run had moments, which died in the relaxation.", "Band gap (vdW-DF2): none, so it is a metal. The density of states at the Fermi level, averaged over about 0.1 eV, is 0.73 per eV per atom."]}, "run_times": {"this_calculation": ["VASP, vdW-DF2 single point, 21 runs (light settings): from 15 s (4 atoms, 756 k-points) to 2.8 min (8 atoms, 378 k-points, spin-polarised) on 16 vCPUs, summing to 24 min.", "The learned potential PET-OMat, finite-difference Hessian to precondition DFT's relaxation, 6 runs: from 7 s (4 atoms) to 10 s (8 atoms) on 4 vCPUs (Intel Xeon), summing to 52 s.", "VASP, vdW-DF2 relaxation, 6 runs: from 1.8 min (4 atoms, 576 k-points, spin-polarised, 4 steps) to 20 min (8 atoms, 245 k-points, spin-polarised, 7 steps) on 16 vCPUs, summing to 47 min.", "VASP, vdW-DF2 single point with band energies (4 atoms, 1,200 k-points, bands at 518 k-points): 51 s on 16 vCPUs (AMD EPYC).", "Together these used 19 vCPU-hours."]}}